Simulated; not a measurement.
{"material": "amorphous Mg₀.₉Ga₀.₁O₁.₀₅ on 4H-SiC", "family": "amorphous insulators on GaN and silicon carbide", "design": {"channel": "4H-SiC", "host": "Mg", "guest": "Ga", "share": 0.1, "nitrogen": 0}, "what": "one cell of amorphous Mg₀.₉Ga₀.₁O₁.₀₅", "formula": "Ga6Mg58O67", "method": "Quenched from the melt with the learned potential PET-MAD, which also gave the vibrations, and relaxed with its cell in r²SCAN (our DFT code). The gap with vibrations is from one snapshot, so its difference from the gap at rest is noisy. A gap is at Γ. It passes over one filled level for every 20 anions, and up to as many empty ones that are spread over fewer than ten atoms. The optical permittivity is from r²SCAN in VASP.", "check_against_measurements": {"summary": "Barriers for holes were compared with 18 photoemission values from three groups, mostly of simple oxides on GaN. A change of insulator within one group's values was 0.63 eV off, against 1.03 eV for predicting no change, but among the metal oxides alone it was hardly better than predicting no change. Barriers for electrons failed the same check (1.6 eV off, no better than no change), and oxynitrides, the interface's own dipole and the other properties are unchecked.", "properties": {"barrier for holes": {"bar": "missed, with an error in a change of 0.63 eV, where 0.5 was allowed and predicting no change gives 1.03", "least_change_taken_as_resolved": "0.65 eV"}}, "failed": {"barrier for electrons": "an error in a change of 1.63 eV, against a bar of 0.50 and 1.60 for predicting no change"}}, "known_limit": "Against 12 measured cases on GaN and SiC, ten of this method's conduction edges were within about 0.8 eV, as often high as low. MgO's was about 3 eV too low, and that of an oxide of Al and Ti 1.5 eV too high. So a change in the barrier for electrons between insulators was no better than predicting none.", "caveats": ["By our own rule, a cell is partly crystallised if its cations' strongest Bragg peak is over half a perfect crystal's. Glassy ones have 0.15 to 0.4 of it, and some lie between.", "The hybrid's gaps of these glasses can miss those of real films by about 2 eV either way. Silica's is 9.9 eV against a measured 8.9 (Afanas'ev and Stesmans, 2000), and MgO's barriers on GaN are 2.3 eV for holes and 0.1 for electrons, against a measured 1.2 and 2.8 (Supardan and colleagues, 2019)."], "quench_ps": 14.1, "partly_crystallised": false, "density_g_cm3": 3.254, "optical_permittivity_zz": 2.962, "gap_ev": {"r2scan": 3.339, "hse06": 4.323, "dielectric_dependent_pbe0": 5.893, "dielectric_dependent_pbe0_with_vibrations": 5.635}, "cations": {"Ga": {"anions_around": 4.333, "median_bond_angstrom": 1.883}, "Mg": {"anions_around": 4.81, "median_bond_angstrom": 2.037}}, "largest_force_left_ev_angstrom": 0.026, "structure_from_learned_potential": {"lattice_angstrom": [[11.416, 0.0, 0.0], [0.0, 11.416, 0.0], [0.0, 0.0, 11.416]], "sites_fractional": [["Mg", 0.8981, 0.0982, 0.4971], ["Mg", 0.5361, 0.8864, 0.6908], ["Mg", 0.8698, 0.549, 0.5298], ["Mg", 0.0285, 0.6379, 0.6759], ["O", 0.7466, 0.7526, 0.9458], ["O", 0.4358, 0.221, 0.3071], ["Ga", 0.4454, 0.1806, 0.0828], ["O", 0.1463, 0.7729, 0.6976], ["O", 0.2722, 0.6877, 0.1202], ["O", 0.7972, 0.9682, 0.4722], ["Mg", 0.7921, 0.996, 0.712], ["Mg", 0.4607, 0.3649, 0.2201], ["Mg", 0.745, 0.2825, 0.1788], ["O", 0.5476, 0.5074, 0.6598], ["Mg", 0.01, 0.6771, 0.3572], ["O", 0.6675, 0.8477, 0.2715], ["Mg", 0.7427, 0.2871, 0.4369], ["Mg", 0.2413, 0.3493, 0.9795], ["O", 0.1987, 0.6148, 0.3564], ["O", 0.2131, 0.2769, 0.8183], ["Mg", 0.4078, 0.2723, 0.8309], ["Mg", 0.1699, 0.5635, 0.1893], ["Mg", 0.1952, 0.0521, 0.1247], ["O", 0.0933, 0.2462, 0.6056], ["Mg", 0.7777, 0.7309, 0.7728], ["Mg", 0.9342, 0.8615, 0.5099], ["Mg", 0.8822, 0.1699, 0.8584], ["O", 0.3725, 0.0336, 0.1619], ["O", 0.9094, 0.2548, 0.437], ["O", 0.6771, 0.4559, 0.8722], ["Mg", 0.4239, 0.2532, 0.4733], ["Mg", 0.9848, 0.8266, 0.1522], ["O", 0.1617, 0.1227, 0.2859], ["O", 0.3658, 0.8945, 0.6403], ["Mg", 0.4437, 0.6643, 0.1127], ["O", 0.5765, 0.2951, 0.1028], ["O", 0.9019, 0.3572, 0.1973], ["O", 0.8907, 0.8575, 0.7445], ["O", 0.3693, 0.4342, 0.8773], ["Mg", 0.7523, 0.0701, 0.0737], ["O", 0.2884, 0.142, 0.4963], ["O", 0.3801, 0.6814, 0.5366], ["O", 0.2471, 0.943, 0.9449], ["O", 0.3772, 0.1372, 0.9348], ["O", 0.8697, 0.1404, 0.6615], ["Mg", 0.6621, 0.3082, 0.951], ["Mg", 0.3919, 0.4432, 0.6266], ["Mg", 0.4186, 0.9639, 0.0093], ["O", 0.2051, 0.0516, 0.7195], ["O", 0.6639, 0.3825, 0.3175], ["Mg", 0.3311, 0.9716, 0.7967], ["Mg", 0.5613, 0.7715, 0.9107], ["Mg", 0.909, 0.4827, 0.8391], ["O", 0.9624, 0.6977, 0.5232], ["Ga", 0.5968, 0.7593, 0.3799], ["Ga", 0.5992, 0.0606, 0.8784], ["Mg", 0.0652, 0.88, 0.813], ["O", 0.4993, 0.9966, 0.3774], ["O", 0.0098, 0.0483, 0.8495], ["Mg", 0.101, 0.9635, 0.3391], ["O", 0.9447, 0.3246, 0.8001], ["Mg", 0.1043, 0.3831, 0.7264], ["O", 0.0277, 0.7934, 0.9679], ["O", 0.5863, 0.2156, 0.8276], ["O", 0.3345, 0.3027, 0.1181], ["Ga", 0.2995, 0.739, 0.6664], ["Mg", 0.8654, 0.8858, 0.9357], ["O", 0.4386, 0.761, 0.3142], ["O", 0.1451, 0.8936, 0.1794], ["O", 0.3734, 0.6685, 0.7909], ["Mg", 0.5374, 0.67, 0.6118], ["Mg", 0.8061, 0.9486, 0.2929], ["O", 0.6268, 0.0258, 0.6702], ["Mg", 0.9214, 0.3115, 0.6183], ["Mg", 0.7061, 0.4752, 0.7107], ["O", 0.7373, 0.1196, 0.2497], ["O", 0.4212, 0.2691, 0.6548], ["O", 0.8356, 0.9167, 0.1113], ["O", 0.2324, 0.4865, 0.647], ["O", 0.1254, 0.4364, 0.0824], ["Mg", 0.2569, 0.781, 0.2754], ["Mg", 0.7159, 0.5781, 0.9897], ["O", 0.5149, 0.827, 0.0761], ["Mg", 0.2551, 0.2076, 0.6583], ["O", 0.8404, 0.5846, 0.7158], ["Mg", 0.1344, 0.2048, 0.441], ["Mg", 0.1911, 0.812, 0.033], ["O", 0.0086, 0.467, 0.59], ["Mg", 0.1664, 0.1232, 0.8935], ["Mg", 0.6297, 0.9966, 0.4981], ["Mg", 0.5803, 0.1405, 0.3184], ["O", 0.1286, 0.3622, 0.3557], ["Mg", 0.9773, 0.3281, 0.0434], ["O", 0.4251, 0.4298, 0.4573], ["O", 0.9605, 0.8555, 0.3285], ["Mg", 0.3808, 0.5879, 0.3855], ["Ga", 0.6334, 0.5342, 0.2674], ["O", 0.7282, 0.6123, 0.1669], ["Mg", 0.0408, 0.0989, 0.6838], ["Mg", 0.0296, 0.6127, 0.9933], ["Mg", 0.4058, 0.8546, 0.4667], ["O", 0.7608, 0.0272, 0.885], ["O", 0.6117, 0.7439, 0.7446], ["O", 0.7531, 0.4039, 0.5626], ["Mg", 0.153, 0.4861, 0.4896], ["Mg", 0.5002, 0.9115, 0.2245], ["Mg", 0.5823, 0.1917, 0.6572], ["O", 0.8111, 0.2315, 0.0128], ["Mg", 0.8864, 0.5365, 0.1791], ["O", 0.5769, 0.0652, 0.0434], ["O", 0.0471, 0.0106, 0.5138], ["O", 0.0168, 0.6537, 0.1744], ["O", 0.6309, 0.6076, 0.4205], ["O", 0.6095, 0.1926, 0.4867], ["Mg", 0.2533, 0.5473, 0.8122], ["O", 0.5749, 0.8258, 0.5245], ["O", 0.9125, 0.5268, 0.3594], ["O", 0.0781, 0.5493, 0.8328], ["Ga", 0.9667, 0.3753, 0.3427], ["O", 0.2542, 0.9068, 0.4026], ["O", 0.1208, 0.1973, 0.0473], ["Mg", 0.6999, 0.789, 0.1121], ["Mg", 0.1782, 0.2827, 0.1964], ["Mg", 0.5942, 0.4529, 0.4928], ["O", 0.4945, 0.9341, 0.8524], ["O", 0.4743, 0.5362, 0.2332], ["Mg", 0.2238, 0.983, 0.5595], ["Mg", 0.3356, 0.0765, 0.335], ["O", 0.5454, 0.6179, 0.9858], ["O", 0.887, 0.5144, 0.0033], ["Mg", 0.5029, 0.5359, 0.8476]]}, "structure_after_r2scan": {"lattice_angstrom": [[11.285, 0.19, 0.103], [0.19, 11.392, 0.238], [0.103, 0.238, 11.522]], "sites_fractional": [["Mg", 0.8927, 0.0968, 0.4974], ["Mg", 0.5353, 0.8847, 0.6939], ["Mg", 0.8635, 0.55, 0.5268], ["Mg", 0.0239, 0.6275, 0.6672], ["O", 0.7457, 0.7516, 0.9464], ["O", 0.4377, 0.2258, 0.3051], ["Ga", 0.453, 0.1803, 0.0937], ["O", 0.1343, 0.7727, 0.6818], ["O", 0.2763, 0.6952, 0.123], ["O", 0.7993, 0.9671, 0.4685], ["Mg", 0.7852, 0.0005, 0.7203], ["Mg", 0.4606, 0.369, 0.2096], ["Mg", 0.7537, 0.2813, 0.1792], ["O", 0.5417, 0.5075, 0.6652], ["Mg", 0.0085, 0.6764, 0.3544], ["O", 0.6769, 0.8448, 0.2718], ["Mg", 0.7448, 0.2909, 0.4394], ["Mg", 0.2394, 0.3457, 0.9752], ["O", 0.1982, 0.6167, 0.3551], ["O", 0.219, 0.2661, 0.8188], ["Mg", 0.4124, 0.273, 0.827], ["Mg", 0.1738, 0.5696, 0.1877], ["Mg", 0.1966, 0.0576, 0.1266], ["O", 0.0956, 0.2437, 0.6087], ["Mg", 0.7723, 0.7282, 0.7726], ["Mg", 0.9382, 0.8603, 0.5071], ["Mg", 0.8753, 0.1707, 0.858], ["O", 0.3719, 0.0372, 0.1651], ["O", 0.914, 0.2553, 0.4394], ["O", 0.7002, 0.4586, 0.8752], ["Mg", 0.424, 0.2541, 0.4721], ["Mg", 0.9887, 0.8285, 0.1525], ["O", 0.1608, 0.1277, 0.286], ["O", 0.3657, 0.8891, 0.6383], ["Mg", 0.4478, 0.6672, 0.1163], ["O", 0.5824, 0.2948, 0.1024], ["O", 0.9102, 0.3556, 0.1993], ["O", 0.882, 0.8565, 0.7475], ["O", 0.3664, 0.4354, 0.8624], ["Mg", 0.7581, 0.0706, 0.0764], ["O", 0.2906, 0.1396, 0.4966], ["O", 0.382, 0.6811, 0.5357], ["O", 0.2513, 0.9598, 0.9542], ["O", 0.4171, 0.1406, 0.9394], ["O", 0.8639, 0.1411, 0.6591], ["Mg", 0.6664, 0.3115, 0.9502], ["Mg", 0.3866, 0.4396, 0.6355], ["Mg", 0.4185, 0.9666, 0.0142], ["O", 0.2014, 0.0408, 0.7206], ["O", 0.6693, 0.3782, 0.3131], ["Mg", 0.3244, 0.9483, 0.798], ["Mg", 0.5659, 0.7749, 0.9179], ["Mg", 0.8934, 0.4797, 0.8428], ["O", 0.9576, 0.6947, 0.5175], ["Ga", 0.6012, 0.7579, 0.3797], ["Ga", 0.5857, 0.0714, 0.8949], ["Mg", 0.0515, 0.8694, 0.8006], ["O", 0.5056, 0.9987, 0.3751], ["O", 0.0014, 0.0417, 0.8479], ["Mg", 0.1018, 0.9673, 0.3374], ["O", 0.9409, 0.3227, 0.7973], ["Mg", 0.101, 0.3785, 0.7252], ["O", 0.0345, 0.7908, 0.9625], ["O", 0.602, 0.2234, 0.822], ["O", 0.3353, 0.3029, 0.1135], ["Ga", 0.2915, 0.7359, 0.6576], ["Mg", 0.8626, 0.8855, 0.9349], ["O", 0.444, 0.7636, 0.3161], ["O", 0.1459, 0.8989, 0.1772], ["O", 0.349, 0.6786, 0.7977], ["Mg", 0.5409, 0.6705, 0.6089], ["Mg", 0.81, 0.9486, 0.2938], ["O", 0.6245, 0.021, 0.6641], ["Mg", 0.9199, 0.3114, 0.6173], ["Mg", 0.7031, 0.4717, 0.7124], ["O", 0.7464, 0.1176, 0.2499], ["O", 0.4222, 0.2629, 0.6545], ["O", 0.8391, 0.9134, 0.1082], ["O", 0.2252, 0.495, 0.646], ["O", 0.131, 0.4478, 0.077], ["Mg", 0.2618, 0.7868, 0.2743], ["Mg", 0.7122, 0.5765, 0.9939], ["O", 0.5195, 0.8259, 0.0804], ["Mg", 0.2582, 0.1964, 0.6603], ["O", 0.8345, 0.5847, 0.7078], ["Mg", 0.1318, 0.2037, 0.4433], ["Mg", 0.1922, 0.8186, 0.031], ["O", 0.0059, 0.4631, 0.5834], ["Mg", 0.1538, 0.1158, 0.8925], ["Mg", 0.6314, 0.9925, 0.4977], ["Mg", 0.5879, 0.1461, 0.3204], ["O", 0.1322, 0.3644, 0.3549], ["Mg", 0.975, 0.3309, 0.0415], ["O", 0.421, 0.4308, 0.4662], ["O", 0.9664, 0.8574, 0.3275], ["Mg", 0.3799, 0.5898, 0.3887], ["Ga", 0.6336, 0.532, 0.2731], ["O", 0.7232, 0.6116, 0.1665], ["Mg", 0.037, 0.0961, 0.6819], ["Mg", 0.0312, 0.6062, 0.991], ["Mg", 0.4094, 0.8556, 0.4644], ["O", 0.7527, 0.031, 0.8893], ["O", 0.6005, 0.7333, 0.7508], ["O", 0.7493, 0.401, 0.5652], ["Mg", 0.154, 0.4839, 0.4866], ["Mg", 0.5136, 0.9218, 0.2206], ["Mg", 0.5887, 0.189, 0.6561], ["O", 0.8172, 0.2314, 0.0152], ["Mg", 0.8868, 0.5378, 0.1793], ["O", 0.584, 0.0556, 0.0648], ["O", 0.047, 0.0121, 0.5136], ["O", 0.0144, 0.6551, 0.174], ["O", 0.6323, 0.6023, 0.4229], ["O", 0.6115, 0.195, 0.4852], ["Mg", 0.2401, 0.5492, 0.809], ["O", 0.5804, 0.8213, 0.5239], ["O", 0.9071, 0.528, 0.3574], ["O", 0.0668, 0.5446, 0.8288], ["Ga", 0.9686, 0.3778, 0.3438], ["O", 0.256, 0.9094, 0.4015], ["O", 0.1206, 0.2031, 0.0439], ["Mg", 0.7055, 0.7893, 0.1141], ["Mg", 0.1764, 0.288, 0.1953], ["Mg", 0.588, 0.4514, 0.5023], ["O", 0.4942, 0.9352, 0.8555], ["O", 0.4731, 0.5364, 0.2383], ["Mg", 0.2228, 0.9807, 0.5583], ["Mg", 0.3382, 0.0797, 0.3355], ["O", 0.539, 0.6152, 0.9832], ["O", 0.8886, 0.511, 0.008], ["Mg", 0.4868, 0.5562, 0.8421]]}, "run_times": ["r²SCAN and HSE06 on the channel's crystal in our DFT code (8 atoms): 8 s on 16 vCPUs (Intel Xeon).", "melt, quench and vibrations of the glass with PET-MAD, 6 runs (131 atoms): 2,876 to 3,607 s each on 4 vCPUs (AMD EPYC).", "r²SCAN relaxation of the glass in our DFT code, 6 runs (131 atoms): 133 to 671 s each on 16 vCPUs (AMD EPYC, Intel Xeon).", "levels of the glass in our DFT code, once with HSE06 and twice with dielectric-dependent PBE0, 6 runs (131 atoms): 381 to 1,175 s each on 16 vCPUs (AMD EPYC).", "melt and quench of the insulator on the channel with PET-MAD, 10 runs (303 atoms): 1,230 to 1,816 s each on 16 vCPUs (AMD EPYC, Intel Xeon).", "r²SCAN relaxation of the stack in our DFT code, 10 runs (399 atoms): 171 to 606 s each on 16 vCPUs (Intel Xeon)."]}